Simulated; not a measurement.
{"formula": "Hf7TiO16", "space_group": "P1", "property": "point defect", "of": {"defect": "interstitial O"}, "method": {"name": "r²SCAN supercell at one k-point, searched from several starting structures in PBEsol, relaxed in VASP, given its energies by single points in our DFT code, corrected for its size, and set against HSE06's band edges", "program": "VASP 6.6.1 for the supercells' structures, with our DFT code for their energies, our DFT code for the band edges and the permittivity, and pydefect 0.10.1 for the correction", "known_error": "This sort of defect wasn't checked systematically, but donors' levels deeper than 0.1 eV were 0.4 eV from measured ones on average, and anion vacancies' 0.6 eV; formation energies were 0.5 eV off for Schottky and Frenkel pairs, nearly all in halides, and a like calculation of neutral oxygen vacancies was 0.8 eV off. All those tests but the oxygen vacancies' had VASP's energies for the supercells, and not our DFT code's. The cells weren't relaxed again in our DFT code, which would usually change the energies only slightly."}, "notes": ["Charges from +2 to −2 were calculated, in a supercell of 96 atoms whose images lie 10.1 Å apart. There, at one mean-value k-point, away from Γ, VASP relaxed 16 defect structures with PBEsol, and then, with r²SCAN, the best at each charge that the defect held. A relaxation stops, often at its first step in the second functional, once it is predicted to gain under 4 meV more in the first or 8 meV in the second, and that gain is counted. One that runs out of steps may have up to 50 meV left. The size correction (after Kumagai and Oba) uses a static permittivity of 22 to 30 by axis.", "Each charge's spin was chosen in PBEsol, at a k-point that splits degenerate levels, so a higher one may be the true one. Only its likeliest places were calculated, so a lower one may have been missed. Only the nearest neighbours are listed, so longer bonds may be left out. In such a compound of Ti, HSE06's gap may be too wide as well as too narrow, and the levels' depths err with it. The edges' error also passes into the formation energies of charged states, and of those with a shallow or localised carrier.", "The remaining notes are on the crystal's structure and ground state.", "In a wide-gap oxide of Ti, V, Nb, Ta, Mo or W, the gap in r²SCAN is typically 0 to 15% below the measured edge of absorption, by our tests."], "caution": "Some of these results are doubtful; see the notes after them.", "structure": {"cell": {"a": 7.06, "b": 7.124, "c": 7.235, "alpha": 118.87, "beta": 119.17, "gamma": 90.49}, "sites": [["Hf", "1a", 0, 0, 0], ["Hf", "1a", 0.0075, 0.5163, 0.0634], ["Hf", "1a", 0.0269, 0.5351, 0.5632], ["Hf", "1a", 0.4781, 0.4805, 0.4979], ["Hf", "1a", 0.4913, 0.5043, 0.9958], ["Hf", "1a", 0.5164, 0.0303, 0.5565], ["Hf", "1a", 0.9709, 0.9864, 0.4948], ["Ti", "1a", 0.5167, 0.0335, 0.071], ["O", "1a", 0.0901, 0.3517, 0.2545], ["O", "1a", 0.1578, 0.5201, 0.8902], ["O", "1a", 0.1704, 0.915, 0.8098], ["O", "1a", 0.2937, 0.1664, 0.6597], ["O", "1a", 0.3516, 0.706, 0.3921], ["O", "1a", 0.3646, 0.1249, 0.3001], ["O", "1a", 0.3793, 0.6273, 0.7487], ["O", "1a", 0.4819, 0.3355, 0.1593], ["O", "1a", 0.5891, 0.8594, 0.2433], ["O", "1a", 0.6491, 0.0246, 0.9026], ["O", "1a", 0.6568, 0.4096, 0.7998], ["O", "1a", 0.8001, 0.6686, 0.6678], ["O", "1a", 0.8363, 0.2129, 0.3938], ["O", "1a", 0.8638, 0.6293, 0.3029], ["O", "1a", 0.8755, 0.1294, 0.7555], ["O", "1a", 0.9851, 0.8443, 0.1669]], "relaxed_in": "r²SCAN", "starting_structure": "an ordered model of a disordered alloy, made by putting other elements into a structure from the Materials Project or the Crystallography Open Database and relaxing it with the learned potential PET-OMat"}, "values": {"host_band_gap_eV": 4.75, "stable_charges": [1, 0, -2], "further_charges_may_be_stable": true, "transition_levels": [{"charges": "+1/0", "above_valence_band_eV": 1.35, "below_conduction_band_eV": 3.39}, {"charges": "0/-2", "above_valence_band_eV": 1.99, "below_conduction_band_eV": 2.76}], "formation_energy_with_fermi_level_at_valence_band_top_eV": {"+1": 1.4, "0": 2.76, "-1": 5.12, "-2": 6.73}, "formation_energy_with_fermi_level_in_mid_gap_eV": 1.98, "growth_for_these_energies": {"favours_the_defect": "most", "chemical_potentials_from_elements_at_0_K_eV": {"O": -1.1}, "in_equilibrium_with": ["the phases into which the crystal would decompose, in its place", "O₂ gas at 1000 K and 1 bar"]}, "opposite_growth": {"chemical_potentials_from_elements_at_0_K_eV": {"O": -4.0}, "in_equilibrium_with": ["the phases into which the crystal would decompose, in its place", "solid HfO₂ from the Materials Project", "solid Ti₅O₉"], "adds_to_formation_energy_eV": 2.9}, "unpaired_electrons": {"+1": 1, "0": 0, "-2": 0}}, "ground_state": {"method": "r²SCAN", "program": "our DFT code", "energy_above_hull_meV_per_atom": 38, "magnetic_order": "none"}, "notes_on_the_results": {"notes": ["Aligned by the mean electrostatic potential, HSE06's valence-band top lies 0.70 eV below r²SCAN's, and its conduction-band bottom 0.61 eV above r²SCAN's, whose gap is 3.43 eV with the supercell's settings. These values leave out spin–orbit coupling, which hardly changes the ground state's gap. Unless it is said below, a deep level stays put while those edges move, so its depth changes by that edge's shift.", "The formation energies and levels are from single points in our DFT code with r²SCAN, at the same k-point, on the structures that VASP relaxed: the perfect cell's and the defect's at charges of +2, +1, 0, −1 and −2. The elements' energies are our DFT code's too, as the chemical potentials are. The structures, the spins, the orbitals that decide which states count and the relaxation that follows a capture are VASP's. So are r²SCAN's own gap and band edges above.", "The level (0/−2) takes more than one electron at once (negative U), and there the charge −1 lies 0.37 eV higher.", "At a charge of −2, it has 3 Hf at 2.06 to 2.09 Å and 5 O at 2.31 to 2.50 Å, and one O atom has moved 0.9 Å away from it. At a charge of 0, it has 1 O at 1.49 Å, and one O atom has moved 0.8 Å away from it. At a charge of +1, with one unpaired electron and 69% of the atoms' spin on two O, it has 1 O at 1.37 Å. At a charge of +2, it has 1 O at 1.36 Å.", "These energies put the crystal 38 meV per atom above its competing phases of other formulas, so it is taken as level with them, which narrows the chemical potentials' range or fixes them. From its element at 0 K, whatever else that would form, it costs 1.10 eV less.", "At a charge of 0 the defect can capture an electron from the conduction-band bottom, which frees 2.39 eV. Its luminescence isn't settled, since with the atoms held the charge of −1 didn't stay on the defect, so these numbers are only for information. The atoms then move, and give 2.06 eV to phonons, so the emission peaks at 0.32 eV. Of that relaxation, 0.18 eV is the correction for the cell's size, mostly for the ions' polarisation beyond it. The motion and its forces are only those within the cell. By the forces that set off that motion, the phonons' mean energy is 20 meV, and so the Huang–Rhys factor is 104. That makes the band 0.48 eV wide at half its height in the cold, and 0.79 eV at 300 K. The two states' parabolas cross 0.01 eV up, which is the classical barrier to capture without light. Any error in HSE06's gap passes into these energies. This capture is at the level (0/−1), 2.36 eV above the valence-band top and 2.39 eV below the conduction-band bottom. That isn't among the levels above, since the state at a charge of −1 misses being stable by 0.37 eV where it comes nearest. In that state, with one unpaired electron and 79% of the atoms' spin on two O, it has 3 Hf at 2.04 to 2.32 Å and 3 O at 2.08 to 2.46 Å, and one O atom has moved 1.0 Å away from it.", "At a charge of +2, but for the move of the valence-band top to HSE06's, holes are bound hardly more deeply than in the perfect crystal, if at all, and may lie on the host. So that charge isn't counted. Whether a charge more positive than +1 is stable isn't known, since that turns on an energy that this method can't give.", "These numbers aren't settled, and are only for information. With the Fermi level at the valence-band top, the formation energy came out at 1.10 eV at a charge of +2. Counted from the valence-band top, the runs put the level (+2/+1) at 0.30 eV.", "O₂ is taken as no richer than at 1000 K and 1 bar, and all else is at 0 K. With the Fermi level less than 1.38 eV below the conduction-band bottom its energy is below zero, so it would form until it had pushed the Fermi level back."]}, "run_times": {"this_property": ["Our DFT code, r²SCAN single point (24 atoms, 48 k-points): 14 s on 16 vCPUs (AMD EPYC).", "Our DFT code, r²SCAN single point, 6 runs (1 k-point): from 80 s (97 atoms, charged cell) to 3.9 min (97 atoms, spin-polarised, charged cell) on 4 vCPUs (Intel Xeon), summing to 14 min.", "Our DFT code, HSE06 single point with band energies (24 atoms, 3×3×3 k-mesh, bands at 2 k-points): 3.2 min on 16 vCPUs (AMD EPYC).", "Our DFT code, r²SCAN single point with band energies (24 atoms, 4×4×4 k-mesh, bands at 4 k-points): 16 s on 16 vCPUs (AMD EPYC).", "Our DFT code, r²SCAN DFPT Γ-point phonons, permittivity and Born charges with their ground state (24 atoms, 48 k-points, further k-points of its own for the field's response): 3.3 min on 16 vCPUs (AMD EPYC).", "pydefect, finite-size charge corrections, 17 runs: 2 to 4 s each on 4 vCPUs (AMD EPYC), summing to 50 s.", "Its runs, timed or not, include those on the perfect crystal, and any on an element, but not those behind its hull of competing phases."]}}